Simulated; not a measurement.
{"formula": "PSeCl9", "space_group": "Ima2", "property": "electric field gradients and quadrupole couplings", "method": {"name": "r²SCAN+rVV10", "program": "dft", "known_error": "In our tests on 74 crystals, 83 quadrupole couplings of various elements lay typically 10% from the measured ones, and within 25% four times in five, though small ones can be far off."}, "notes": ["The gradients are for atoms at rest. Vzz is the tensor's principal value of largest size. A coupling is the size of eQVzz/h, for the isotope's tabulated quadrupole moment Q (Stone, IAEA, INDC(NDS)-0833, 2021). A site's number counts its element's sites in the structure's order.", "The remaining notes are on the crystal's structure and ground state.", "The gap of a halide in r²SCAN+rVV10 is typically 25 to 35% too narrow, by our tests."], "structure": {"cell": {"a": 16.603, "b": 11.832, "c": 11.589}, "sites": [["P", "8c", 0.0099, 0.2241, 0], ["Se", "4b", 0.25, 0.0351, 0.2933], ["Se", "4b", 0.25, 0.601, 0.2169], ["Cl", "4b", 0.25, 0.0901, 0.7258], ["Cl", "4b", 0.25, 0.1201, 0.1134], ["Cl", "4b", 0.25, 0.1943, 0.3962], ["Cl", "4b", 0.25, 0.5802, 0.9769], ["Cl", "4b", 0.25, 0.6228, 0.4057], ["Cl", "4b", 0.25, 0.6738, 0.6861], ["Cl", "8c", 0.0533, 0.628, 0.6024], ["Cl", "8c", 0.062, 0.6801, 0.9117], ["Cl", "8c", 0.0732, 0.1267, 0.8974], ["Cl", "8c", 0.0831, 0.1813, 0.5894], ["Cl", "8c", 0.1055, 0.0446, 0.2903], ["Cl", "8c", 0.1051, 0.5952, 0.2128]], "relaxed_in": "r²SCAN+rVV10", "starting_structure": "a calculated one from the Materials Project"}, "values": {"sites": {"P": {"Vzz_1e21_V_per_m2": 0.73, "asymmetry": 0.69}, "Se1": {"Vzz_1e21_V_per_m2": -4.07, "asymmetry": 0.09}, "Se2": {"Vzz_1e21_V_per_m2": -8.11, "asymmetry": 0.36}, "Cl1": {"Vzz_1e21_V_per_m2": 31.5, "asymmetry": 0.01, "Vzz_axis": "along b (towards a neighbouring Se)", "isotope": "35Cl", "quadrupole_coupling_size_MHz": 62.2, "highest_NQR_line_MHz": 31.1}, "Cl2": {"Vzz_1e21_V_per_m2": 28.3, "asymmetry": 0.1, "Vzz_axis": "towards a neighbouring Se", "isotope": "35Cl", "quadrupole_coupling_size_MHz": 56.0, "highest_NQR_line_MHz": 28.0}, "Cl3": {"Vzz_1e21_V_per_m2": 34.0, "asymmetry": 0.05, "Vzz_axis": "towards a neighbouring Se", "isotope": "35Cl", "quadrupole_coupling_size_MHz": 67.3, "highest_NQR_line_MHz": 33.6}, "Cl4": {"Vzz_1e21_V_per_m2": 21.5, "asymmetry": 0.06, "Vzz_axis": "towards a neighbouring Se", "isotope": "35Cl", "quadrupole_coupling_size_MHz": 42.6, "highest_NQR_line_MHz": 21.3}, "Cl5": {"Vzz_1e21_V_per_m2": 36.2, "asymmetry": 0.0, "Vzz_axis": "towards a neighbouring Se", "isotope": "35Cl", "quadrupole_coupling_size_MHz": 71.6, "highest_NQR_line_MHz": 35.8}, "Cl6": {"Vzz_1e21_V_per_m2": 17.2, "asymmetry": 0.27, "Vzz_axis": "at 14° to its shortest bond (to Se)", "isotope": "35Cl", "quadrupole_coupling_size_MHz": 34.0, "highest_NQR_line_MHz": 17.2}, "Cl7": {"Vzz_1e21_V_per_m2": 32.3, "asymmetry": 0.04, "Vzz_axis": "towards a neighbouring P", "isotope": "35Cl", "quadrupole_coupling_size_MHz": 63.9, "highest_NQR_line_MHz": 32.0}, "Cl8": {"Vzz_1e21_V_per_m2": 32.5, "asymmetry": 0.02, "Vzz_axis": "towards a neighbouring P", "isotope": "35Cl", "quadrupole_coupling_size_MHz": 64.2, "highest_NQR_line_MHz": 32.1}, "Cl9": {"Vzz_1e21_V_per_m2": 32.0, "asymmetry": 0.02, "Vzz_axis": "towards a neighbouring P", "isotope": "35Cl", "quadrupole_coupling_size_MHz": 63.1, "highest_NQR_line_MHz": 31.6}, "Cl10": {"Vzz_1e21_V_per_m2": 32.4, "asymmetry": 0.02, "Vzz_axis": "towards a neighbouring P", "isotope": "35Cl", "quadrupole_coupling_size_MHz": 63.9, "highest_NQR_line_MHz": 32.0}, "Cl11": {"Vzz_1e21_V_per_m2": 21.5, "asymmetry": 0.09, "Vzz_axis": "along a (towards a neighbouring Se)", "isotope": "35Cl", "quadrupole_coupling_size_MHz": 42.5, "highest_NQR_line_MHz": 21.3}, "Cl12": {"Vzz_1e21_V_per_m2": 22.4, "asymmetry": 0.06, "Vzz_axis": "along a (towards a neighbouring Se)", "isotope": "35Cl", "quadrupole_coupling_size_MHz": 44.3, "highest_NQR_line_MHz": 22.2}}}, "ground_state": {"method": "r²SCAN+rVV10", "program": "dft", "energy_above_hull_meV_per_atom": 0, "magnetic_order": "none"}, "notes_on_the_results": {"notes": ["By Löwdin's projections, Cl3's p orbital along the axis of Vzz holds 1.36 electrons, and the two across it 1.95 each on average; Cl5's p orbital along the axis of Vzz holds 1.31 electrons, and the two across it 1.95 each on average; Cl8's p orbital along the axis of Vzz holds 1.33 electrons, and the two across it 1.87 each on average. These counts move charge from anions to cations, so they compare only between sites with like neighbours, and to about 0.03 electron. In our tests such counts followed large changes of a gradient, but not always those of about 10%."]}, "run_times": {"this_property": ["r²SCAN+rVV10 single point with electric field gradients (44 atoms, 48 k-points): 62 s on 16 vCPUs (Intel Xeon).", "r²SCAN+rVV10 single point (44 atoms, 48 k-points): 93 s on 16 vCPUs (Intel Xeon).", "Together these used 41 vCPU-minutes."]}}